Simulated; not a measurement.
{"formula": "AlO(OH)", "space_group": "Pnma", "property": "relaxed structure and ground state", "method": {"name": "r²SCAN+D4", "program": "dft", "in_general": "The crystal is relaxed with density functional theory in a plane-wave PAW code, using r²SCAN+D4, with spin. That is r²SCAN, a meta-GGA functional, with the D4 correction for dispersion forces. DFT starts from a learned potential's guess (PET-MAD or PET-OMat) where that lies near the starting structure, and from the starting structure too where the guess goes far. A few collinear magnetic orders are tried wherever a moment survives, and the relaxation keeps the starting symmetry unless such an order lowers it. All this is at 0 K, for perfectly ordered crystals, without zero-point energy, spin–orbit coupling or a Hubbard U. D4 adds an attraction between pairs of atoms, whose strength goes by their elements, their numbers of neighbours and their estimated charges, and a term for triples. For many elements the pairs' strength can change abruptly with the number of neighbours, which put steps of up to 40 meV per atom in the energies of their measured crystals as we scaled the cells. Such steps turned up with Be, Na, Mg, K, Ca, Cr, Mn, Fe, Co, Ni, Rb, Sr, Tc, Ru, Pd, In, Sn, Cs, Ba, Eu, Re, Os, Tl and Pb, though seldom with some of them. Smaller ones, of up to about 7 meV per atom, also turned up with some of the other elements, most often Mo and W."}, "structure": {"cell": {"a": 9.392, "b": 2.836, "c": 4.379}, "sites": [["Al", "4c", 0.144, 0.25, 0.0469], ["O", "4c", 0.3017, 0.25, 0.7914], ["O", "4c", 0.4461, 0.25, 0.3027], ["H", "4c", 0.4108, 0.25, 0.0881]], "relaxed_in": "r²SCAN+D4", "starting_structure": "a measured one from the Crystallography Open Database", "before_relaxation": {"space_group": "Pnma", "cell": {"a": 9.425, "b": 2.845, "c": 4.401}, "sites": [["Al", "4c", 0.1446, 0.25, 0.0448], ["O", "4c", 0.3012, 0.25, 0.7877], ["O", "4c", 0.4465, 0.25, 0.303], ["H", "4c", 0.4124, 0.25, 0.0905]]}}, "values": {"volume_Å3_per_atom": 7.29, "density_g_per_cm3": 3.42, "formation_energy_eV_per_atom": -2.538, "band_gap_eV": 6.7, "least_direct_gap_eV": 6.7, "magnetic_order": "none"}, "measured": ["Measured at an unlisted temperature: a = 9.425 Å, b = 2.845 Å and c = 4.401 Å (Hill, Physics and Chemistry of Minerals, 1979; COD 9005758). The relaxed volume is 1.2% smaller. In the measured cell, the relaxed fractional coordinates put every atom within 0.02 Å of its measured place."], "notes_on_the_results": {"notes": ["Relaxed AlO(OH): space group Pnma, 16 atoms in the primitive cell, 7.29 Å³ per atom, 3.42 g/cm³", "Neighbours: Al has 6 O (2 at 1.85, 1 at 1.86 and 3 at 1.97 Å) [AlO₆ octahedron, angles 77 to 100°]. O1 has 1 H at 1.65 Å on another atom and 3 Al (2 at 1.85 and 1 at 1.86 Å). O2 has 1 H at 1.00 Å and 3 Al at 1.97 Å. H has 1 O at 1.00 Å, and faces 1 O at 1.65 Å (O–H···O 161°). The shortest Al–Al distance is 2.84 Å.", "Formation energy: −2.538 eV per atom, from fcc Al (space group Fm-3m), O₂ molecules and H₂ molecules.", "Magnetism: no moments survive from a start with parallel spins.", "Band gap (r²SCAN+D4): 6.70 eV, direct, at Γ."]}, "run_times": {"this_calculation": ["r²SCAN+D4 single point, 2 runs (16 atoms): 6 s (324 k-points) and 8 s (80 k-points, spin-polarised) on 4 vCPUs (AMD EPYC).", "r²SCAN+D4 relaxation (16 atoms, 80 k-points, 7 steps): 7 s on 4 vCPUs (AMD EPYC).", "r²SCAN+D4 single point with band energies (16 atoms, 80 k-points, bands at 126 k-points): 5 s on 16 vCPUs (AMD EPYC).", "r²SCAN+D4 single point with band energies (16 atoms, 80 k-points, bands at 4 k-points): 4 s on 4 vCPUs (AMD EPYC).", "Together these used 3.0 vCPU-minutes."]}}